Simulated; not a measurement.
{"material": "amorphous Ge₂₁Sb₁₈Te₆₁", "family": "selector and phase-change alloys", "design": {"base": "Te", "second": "Ge", "second_percent": 21, "third": "Sb", "third_percent": 18, "fourth": null, "fourth_percent": 0}, "nominal_atomic_percent": {"Ge": 21.0, "Sb": 18.0, "Te": 61.0}, "method": "One cell of this glass, which learned potentials quenched from the melt and DFT then relaxed. One cell's values scatter about the glass's. The melts were cooled under a load, which was chosen to bring six trial glasses near their measured densities. So fast a quench leaves more disorder than a real glass has, and the composition may really crystallise or unmix. VASP then calculated the cells in r²SCAN+rVV10 at one k-point, without spin. A cell counts as relaxed if no force is over 0.15 eV/Å. A learned potential proposes how the ions follow a strain or a field, and directions in which it slides are pinned. That can leave one cell's modulus a fifth too high. The moduli are Voigt's averages, an upper bound. Neighbours are counted within 0.4 Å of the sum of their covalent radii but not across four-membered rings, and their means are over the atoms. The mean bond length averages each kind of bond's median. The formation energy is from the elements' crystals and molecules, whose runs had their own cutoff and k-meshes, with no correction. The electrons' responses are plain r²SCAN's. The spectrum is of independent electrons on a finer mesh, with the empty bands raised by HSE06's shift. Tauc's line is fitted where α is 100,000 to 400,000 per cm. The index is at 1550 nm, from that spectrum alone. The index leaves out the defects' absorption, below the Tauc gap or under 0.25 eV in r²SCAN. A nearly gapless cell's index can be a fifth from the others'.", "check_against_measurements": {"summary": "Against measurements on chalcogenide films and glasses, this method's mean error, and its root-mean-square error in a change, were: density 3% low and 4% (32 cases, and 1 with no value); Young's modulus 14% low and 20% (32 cases); index 7% high and 11% (18 cases); dielectric constant κ 4% high and 24% (8 cases, and 2 with no value); Tauc gap 22% low and 29% (27 cases). Over amorphous materials of all sorts, they were 1% high and 2% for 50 bond lengths, and 1% high and 13% for 53 coordination numbers. Between like materials the Tauc gap did no better than predicting no change. There were too few cases to judge dielectric constant κ. No formation energy or thermal conductivity was compared.", "properties": {"density": {"bar": "met", "least_change_taken_as_resolved": "10%"}, "Young's modulus": {"bar": "missed, with an error in a change of 20%, against a bar of 13% and 44% for predicting no change", "least_change_taken_as_resolved": "22%"}, "refractive index": {"bar": "missed, with an error in a change of 11%, against a bar of 3.5% and 22% for predicting no change", "least_change_taken_as_resolved": "13%"}, "mean bond length": {"bar": "missed, with an error in a change of 2.7% among films, against a bar of 2% and 22% for predicting no change", "least_change_taken_as_resolved": "4%"}, "mean coordination number": {"bar": "missed, with an error in a change of 13% (15% among films), against a bar of 10% and 69% for predicting no change", "least_change_taken_as_resolved": "17%"}}, "failed": {"Tauc gap, between like materials": "an error in a change of 29%, against a bar of 9% and 24% for predicting no change"}}, "atoms_in_the_cell": {"Ge": 21, "Sb": 18, "Te": 61}, "density_g_per_cm3": 5.646, "youngs_modulus_gpa": 24.685, "mean_coordination": 2.78, "mean_bond_length_angstrom": 2.834, "formation_energy_ev_per_atom": 0.026, "static_dielectric_constant": 46.894, "refractive_index": 5.036, "tauc_gap_ev": 0.615, "bulk_modulus_gpa": 19.212, "shear_modulus_gpa": 9.599, "electronic_dielectric_constant": 19.542, "hse06_gap_between_levels_at_gamma_ev": 0.85, "failures": [], "structure_from_the_learned_potential": {"cubic_cell_side_angstrom": 14.897, "positions_angstrom": {"Ge": [[7.514, 5.791, 7.997], [7.018, 13.483, 0.25], [7.639, 9.939, 0.319], [10.336, 1.337, 14.852], [11.361, 6.691, 8.391], [8.661, 13.809, 4.415], [2.666, 0.218, 10.347], [10.611, 8.039, 0.562], [3.727, 0.19, 14.888], [3.807, 4.527, 1.617], [6.653, 1.519, 8.075], [13.542, 1.569, 1.514], [1.956, 7.115, 14.624], [11.933, 11.92, 14.777], [0.388, 7.076, 9.623], [5.481, 6.316, 0.9], [12.832, 8.348, 13.023], [1.481, 14.556, 13.943], [11.925, 11.417, 10.468], [13.935, 4.129, 9.122], [9.581, 13.672, 8.894]], "Sb": [[5.086, 3.718, 12.548], [8.28, 2.793, 4.704], [8.642, 9.701, 8.032], [6.452, 10.514, 4.415], [12.94, 5.12, 0.258], [3.648, 10.655, 14.357], [4.569, 8.273, 7.083], [11.576, 6.621, 4.07], [4.277, 2.336, 3.977], [10.416, 2.878, 8.573], [1.732, 14.015, 3.257], [5.911, 8.223, 10.942], [2.702, 8.373, 3.533], [12.864, 11.521, 3.334], [1.783, 1.237, 6.889], [2.887, 10.464, 9.967], [8.137, 1.107, 11.891], [13.796, 14.763, 9.732]], "Te": [[12.493, 12.678, 8.236], [1.88, 3.519, 5.174], [8.485, 11.962, 1.966], [10.2, 9.981, 13.747], [7.59, 5.625, 2.316], [1.83, 12.348, 12.577], [10.714, 0.693, 10.539], [1.516, 5.829, 2.091], [12.919, 7.97, 1.765], [1.289, 13.518, 8.761], [10.035, 5.221, 6.531], [1.725, 8.81, 7.992], [1.45, 4.51, 9.903], [3.087, 8.545, 12.06], [13.051, 9.04, 10.398], [3.73, 10.659, 5.22], [9.35, 11.533, 10.61], [12.578, 2.32, 13.809], [4.109, 12.884, 1.49], [1.177, 9.591, 0.899], [3.893, 2.027, 8.925], [6.475, 11.469, 13.247], [6.013, 3.716, 6.119], [9.349, 14.055, 13.658], [6.95, 14.276, 9.947], [12.792, 12.982, 12.372], [10.916, 4.283, 2.611], [7.013, 0.732, 3.117], [14.707, 6.332, 13.099], [0.106, 8.177, 4.761], [5.165, 8.881, 1.456], [14.678, 0.901, 4.536], [7.386, 8.076, 5.907], [14.256, 10.622, 13.884], [0.954, 1.394, 11.998], [13.462, 1.959, 7.724], [3.773, 14.698, 5.392], [14.445, 13.998, 0.762], [11.389, 9.367, 7.026], [7.138, 12.523, 6.239], [2.318, 1.513, 1.865], [10.669, 6.062, 13.733], [8.701, 3.293, 14.348], [12.6, 13.87, 4.904], [6.193, 1.808, 14.443], [4.839, 6.215, 9.271], [10.496, 10.538, 4.571], [8.791, 7.547, 9.9], [5.642, 10.522, 9.132], [4.022, 6.381, 4.979], [9.211, 0.812, 6.554], [14.693, 10.839, 5.337], [2.787, 4.052, 14.082], [4.274, 13.585, 11.683], [13.278, 4.327, 4.109], [8.899, 8.025, 2.624], [11.107, 0.518, 2.286], [11.773, 4.698, 10.53], [13.944, 6.093, 7.399], [6.488, 6.058, 13.326], [7.779, 3.529, 9.705]]}}, "structure_relaxed_by_dft": {"cubic_cell_side_angstrom": 15.011, "positions_angstrom": {"Ge": [[7.56, 5.788, 8.038], [7.024, 13.472, 0.229], [7.682, 9.976, 0.3], [10.395, 1.315, 15.003], [11.395, 6.718, 8.498], [8.733, 13.948, 4.475], [2.694, 0.251, 10.488], [10.645, 8.154, 0.543], [3.842, 0.161, 14.895], [3.869, 4.528, 1.521], [6.696, 1.565, 8.159], [13.649, 1.612, 1.592], [1.998, 7.128, 14.739], [12.025, 12.046, 14.744], [0.34, 7.081, 9.668], [5.454, 6.412, 0.808], [12.928, 8.456, 13.156], [1.509, 14.634, 14.073], [12.063, 11.454, 10.492], [14.013, 4.135, 9.182], [9.664, 13.763, 8.972]], "Sb": [[5.205, 3.735, 12.576], [8.402, 2.879, 4.774], [8.681, 9.748, 8.165], [6.58, 10.562, 4.525], [13.09, 5.178, 0.297], [3.654, 10.704, 14.542], [4.558, 8.308, 7.141], [11.515, 6.704, 4.07], [4.436, 2.437, 3.913], [10.488, 2.911, 8.686], [1.745, 14.234, 3.333], [5.849, 8.223, 10.997], [2.674, 8.365, 3.545], [12.799, 11.775, 3.522], [1.964, 1.421, 7.017], [2.789, 10.513, 10.043], [8.241, 1.042, 11.892], [13.905, 14.784, 9.667]], "Te": [[12.542, 12.716, 8.207], [1.871, 3.566, 5.043], [8.478, 11.976, 2.031], [10.311, 10.076, 13.705], [7.522, 5.636, 2.271], [1.844, 12.395, 12.715], [10.854, 0.675, 10.62], [1.552, 5.759, 2.06], [12.953, 8.011, 1.815], [1.408, 13.751, 8.686], [10.045, 5.241, 6.627], [1.684, 8.846, 8.052], [1.427, 4.523, 9.929], [3.073, 8.569, 12.125], [13.257, 9.106, 10.498], [3.789, 10.679, 5.155], [9.457, 11.598, 10.683], [12.699, 2.344, 14.03], [4.078, 12.977, 1.442], [1.152, 9.583, 0.914], [4.026, 2.115, 9.246], [6.473, 11.507, 13.351], [6.117, 3.785, 6.193], [9.423, 14.121, 13.809], [7.022, 14.331, 9.999], [12.962, 13.069, 12.356], [11.054, 4.274, 2.639], [7.104, 0.799, 3.157], [14.834, 6.372, 13.242], [0.045, 8.315, 4.754], [5.274, 8.952, 1.524], [0.014, 1.171, 4.672], [7.387, 8.096, 6.024], [14.441, 10.737, 13.963], [0.819, 1.306, 12.084], [13.471, 1.97, 7.777], [3.914, 14.996, 5.48], [14.657, 14.122, 0.918], [11.429, 9.349, 7.137], [7.149, 12.681, 6.275], [2.476, 1.507, 1.839], [10.842, 6.15, 13.835], [8.838, 3.347, 14.41], [12.638, 14.162, 4.979], [6.341, 1.945, 14.566], [4.842, 6.22, 9.246], [10.534, 10.401, 4.661], [8.833, 7.603, 10.0], [5.55, 10.558, 9.212], [3.926, 6.376, 5.074], [9.319, 0.878, 6.602], [14.825, 11.007, 5.285], [2.886, 4.052, 14.07], [4.267, 13.666, 11.79], [13.285, 4.474, 4.321], [8.86, 8.007, 2.605], [11.226, 0.51, 2.344], [11.869, 4.715, 10.63], [13.979, 6.101, 7.441], [6.543, 6.134, 13.376], [7.856, 3.54, 9.846]]}}, "run_times": ["melt and quench on a learned NEP in LAMMPS, and an anneal on PET-MAD-S 1.6, 6 runs (100 atoms): 879 to 1,280 s each on 4 vCPUs (AMD EPYC).", "r²SCAN+rVV10 relaxation in VASP, 6 runs (100 atoms): 520 to 2,395 s each on 16 vCPUs (AMD EPYC, Intel Xeon).", "r²SCAN response to a field in VASP, with no result: 75 s on 16 vCPUs (Intel Xeon).", "r²SCAN+rVV10 elastic constants in VASP, 6 runs (100 atoms): 768 to 2,242 s each on 16 vCPUs (AMD EPYC, Intel Xeon).", "HSE06 levels in VASP, 4 runs (100 atoms): 217 to 316 s each on 16 vCPUs (AMD EPYC, Intel Xeon).", "r²SCAN optical spectrum in VASP, 4 runs (100 atoms): 550 to 884 s each on 16 vCPUs (AMD EPYC, Intel Xeon).", "r²SCAN response to a field in VASP, 3 runs (100 atoms): 2,310 to 11,869 s each on 16 vCPUs (AMD EPYC, Intel Xeon).", "r²SCAN+rVV10 force constants in VASP, 3 runs (100 atoms): 641 to 854 s each on 16 vCPUs (AMD EPYC, Intel Xeon)."]}